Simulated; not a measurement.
{"formula": "SrHgPaCl6", "space_group": "P-31c", "property": "orbital make-up of the electronic states", "method": {"name": "r²SCAN+rVV10, with Löwdin's projections of the states", "program": "our DFT code", "known_error": "In our tests on 61 crystals, our DFT code and VASP agreed within 0.05 eV on a centre and 1 point on a share nine times in ten, but another choice of orbitals often changes a share by 10 to 60% of itself, and typically moves a centre by 0.1 eV, or by 0.3 for an early metal's d and 0.7 for a metal's p."}, "notes": ["Our DFT code projects the states on free atoms' orbitals, made orthogonal by Löwdin's method, and our own script averages over energy, so counts and shares are approximate.", "A shell's centre is the mean energy of the middle 80% of its filled states, over all its element's atoms, and its marks are the means around their 10% and 90% points. Its count includes its share of the bonds, so a formally empty shell has one too.", "In reality the 5f states of Pa are much changed by spin–orbit coupling and by correlation, which are left out, so their figures are only a rough guide.", "The shares of the highest filled and the lowest empty state are means over any states that are degenerate with them. Those within 0.3 eV can differ, since a flatter band nearby can outweigh that state.", "The rest of the states lies in shells that aren't named, such as most elements' outer s, or in no orbital, as between the atoms. Most metals' empty p shells aren't projected on, so their neighbours' counts and shares take in part of that weight.", "The empty d shell of Sr is projected on for the shares, and not for the counts.", "The d shells of Sr and Pa are wide enough to take in part of the neighbours' states, so their weight in the filled states can be too high.", "These states are calculated without spin–orbit coupling, which would split Hg 5d.", "The remaining notes are on the crystal's structure and ground state.", "Few compounds of Pa have been made, so a missing competing phase is likelier than usual.", "A partly filled 5f shell has several states in r²SCAN, and a calculation can end in one that is up to 0.1 eV per atom above the lowest, with another gap and another ranking of the magnetic orders.", "r²SCAN puts the filled 5f levels of protactinium too high and the empty ones too low, so the real gap may be much wider than r²SCAN's, as it was by 1.5 to 2 eV in our tests of three dioxides.", "With spin–orbit coupling a gap in r²SCAN+rVV10 is usually too narrow, so it needn't be nearer the real one than the gap without.", "r²SCAN+rVV10 can choose the wrong magnetic order, or give one to a crystal that really has none."], "caution": "The crystal's structure or ground state is in some doubt; see the notes after the results.", "values": {"filled_shells": {"Hg 5d": {"electrons_per_atom": 10.0, "centre_eV": -4.77, "lower_mark_eV": -5.0, "upper_mark_eV": -4.4}, "Pa 6d": {"electrons_per_atom": 2.1, "centre_eV": null, "lower_mark_eV": null, "upper_mark_eV": -4.2}, "Pa 5f": {"electrons_per_atom": 1.8, "centre_eV": -1.6, "lower_mark_eV": -4.1, "upper_mark_eV": 0.0}, "Cl 3p": {"electrons_per_atom": 5.4, "centre_eV": -4.11, "lower_mark_eV": -5.1, "upper_mark_eV": -3.4}}, "shares_within_0.3_eV_of_the_valence_band_top_percent": {"Pa 5f": 98, "Cl 3p": 1, "the rest": 1}, "shares_within_0.3_eV_of_the_conduction_band_bottom_percent": {"Pa 5f": 86, "Cl 3p": 9, "Sr 4d": 1, "Pa 6d": 1, "the rest": 3}, "shares_of_the_highest_filled_state_percent": {"Pa 5f": 95, "Cl 3p": 2, "the rest": 3}, "shares_of_the_lowest_empty_state_percent": {"Pa 5f": 85, "Cl 3p": 7, "Sr 4d": 3, "Pa 6d": 2, "the rest": 3}, "other_spins_edge_below_the_valence_band_top_eV": 0.81, "other_spins_edge_above_the_conduction_band_bottom_eV": 0.4, "top_and_bottom_have_opposite_spins": false}, "structure": {"cell": {"a": 7.498, "c": 13.298}, "sites": [["Sr", "2c", "1/3", "2/3", 0.25], ["Hg", "2b", 0, 0, 0], ["Pa", "2d", "2/3", "1/3", 0.25], ["Cl", "12i", 0.0243, 0.4047, 0.6337]], "relaxed_in": "r²SCAN+rVV10", "starting_structure": "a calculated one from the Alexandria database"}, "ground_state": {"method": "r²SCAN+rVV10", "program": "our DFT code", "energy_above_hull_meV_per_atom": 136, "magnetic_order": "ferromagnetic", "kind_of_order_is_decided_in_this_method": false}, "notes_on_the_results": {"notes": ["Part of Pa 6d lies far down, among the s bands, which pull its lower mark down to −16.3 eV, and can pull its centre too, which comes out at −6.74 eV, so neither is given as a value.", "Energies are from the valence-band top, and states are counted down to −12 eV, or −17 for Hg 5d, Pa 6d and Cl 3p. A shell may have gaps between its marks, so its centre is a mean and needn't be a level. Weight in a distant band can pull a mark far out, and the centre too.", "The remaining notes are on the crystal's structure and ground state.", "The crystal's relaxation moved far from the starting structure.", "The crystal's strongest bonds, judged by their lengths, formed layers before its relaxation, and now form a three-dimensional network.", "The ground state's moments on protactinium are the spins alone, without the orbital moments that spin–orbit coupling brings. The real moments on protactinium, and their order, may be quite different, or they may vanish.", "The magnetic order is undecided, since the lowest states are too close to rank with confidence. The spins lie 7.5 Å or more apart and hardly couple, so they would be paramagnetic at all but the lowest temperatures."]}, "run_times": {"this_property": ["Our DFT code, r²SCAN+rVV10 single point with density of states, 2 runs (18 atoms, 48 k-points, 405-point k-mesh for the density of states, spin-polarised): 34 to 51 s each on 16 vCPUs (AMD EPYC).", "Of these, the runs added for the analysis of the shells (methods run: r²SCAN+rVV10) used 9.1 vCPU-minutes.", "Of these, the runs added for the analysis of the band edges (methods run: r²SCAN+rVV10) used 14 vCPU-minutes.", "A calculation may also rest on runs that weren't added for it."]}}